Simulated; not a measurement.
{"formula": "Re2N", "space_group": "P6_3/mmc", "property": "optical response and colour of a metal", "method": {"name": "r²SCAN", "program": "dft", "known_error": "In our tests on 21 metals, its reflectance near 633 nm missed the measured one by 4 percentage points in the median, but by 19 to 28 in copper, TiN and AuAl₂, and in an earlier test by 38 in VN."}, "notes": ["The spectrum is that of independent particles, without local fields or spin–orbit coupling. The free electrons' damping isn't calculated, but taken as 0.1 eV. The transitions between bands are smeared by 0.1 eV, and their lifetimes, which would smooth peaks and dips, are left out.", "A reflectance is a flat surface's at normal incidence, and the colour is that of its mirror reflection in daylight. They and ε are means over polarisations. The film is free-standing and has that mean ε, and the sunlight is AM1.5G. The sphere is far smaller than the wavelength, and a value for a range is a mean over photon energy. The dip is the lowest clear local minimum from 390 to 750 nm, and its place is only rough.", "The lowest plasmon is taken as the first energy at which ε₁ rises through zero with an ε₂ under 2, or under 5 if that zero is sharp. The strongest peak of energy loss can lie far higher. Over 8 eV ε₁ often grazes zero, so the plasmon can be many eV wide, and another zero could have counted. Its energy hasn't been tested against measurement."], "structure": {"cell": {"a": 2.839, "c": 9.808}, "sites": [["Re", "4f", "1/3", "2/3", 0.6054], ["N", "2c", "1/3", "2/3", 0.25]], "relaxed_in": "r²SCAN", "starting_structure": "a calculated one from the Materials Project"}, "values": {"unscreened_plasma_energy_of_free_electrons_eV": 5.42, "least_unscreened_plasma_energy_over_polarisations_eV": 4.82, "polarisation_of_plasmon_and_onset": "across c", "lowest_plasmon_eV": 14.89, "interband_onset_eV": null, "reflectance_percent": {"450 nm": 52, "550 nm": 55, "633 nm": 55, "650 nm": 55}, "permittivity_at_633_nm": {"ε1": 9.2, "ε2": 24}, "dip_in_reflectance": {"wavelength_nm": 390, "reflectance_percent": 47}, "interband_ε2": {"0.5 eV": 18, "0.75 eV": 18, "1 eV": 21, "1.25 eV": 21, "1.5 eV": 31, "2 eV": 24, "3 eV": 18, "5 eV": 17}, "colour_CIELAB": {"L*": 79, "a*": 0, "b*": 3, "C*": 3}, "sunlight_absorbed_by_an_opaque_piece_percent": 45, "daylight_through_a_10_nm_film_percent": 18, "width_of_hyperbolic_range_eV": 0.0, "absorption_of_a_small_sphere_in_water_um2_per_um3": {"400 to 700 nm": 8.7, "700 to 1350 nm": 4.9}, "mean_interband_ε2_from_800_to_2500_nm": 21}, "ground_state": {"method": "r²SCAN", "program": "dft", "energy_above_hull_meV_per_atom": 41, "magnetic_order": "none"}, "notes_on_the_results": {"notes": ["The free electrons' plasma energy is 5.42 eV (5.7 across c and 4.8 along c). The plasmon is given for light polarised across c, where the crystal conducts best. That polarisation's ε₁ first rises through zero at 1.17 eV, but with an ε₂ of 12 that is too damped to count as a plasmon. The lowest zero that is sharp, or has little loss, is the plasmon at 14.89 eV.", "Up to 8 eV, the mean ε₂ of the transitions between bands has local peaks of 33 at 1.6 eV and 26 at 4.1 eV. For light polarised across c, the ε₂ of the transitions between bands is already over 1 at 0.3 eV, the lowest energy that is looked at, so no onset is given. A clear window, in which it stays under 1 just above the plasmon, is looked for only where the plasmon lies under 5 eV.", "At 633 nm, by axis, ε is 19 + 19i across c and −11 + 35i along c. Depending on the polarisation, it reflects 49% across c and 68% along c, a contrast of 19 points.", "Between 0.5 and 5 eV, a small sphere of it in water absorbs with its most prominent peak at 1.15 eV, where its cross-section for each volume is 6.9 μm² per μm³ and ε is −0.86 + 13i for the polarisation that absorbs most. By 5 eV that cross-section has risen further, to 30. The sphere's plasmon needs ε₁ near −3.5 and a small ε₂.", "From 2.84 eV to 3.69 eV, ε₁ is negative for one polarisation and positive for another, and that is the widest of several such stretches. But to count as hyperbolic it has to be larger in size than ε₂ in both, and no such range is 0.05 eV wide. Within that stretch it comes nearest at 2.96 eV, where ε is 7.8 + 16i across c and −3.9 + 25i along c."]}, "run_times": {"this_property": ["r²SCAN single point with independent-particle optics (6 atoms, 1,125 k-points, 43 empty bands): 29 min on 4 vCPUs (AMD EPYC)."]}}